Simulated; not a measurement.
{"formula": "Ba2Pt4Ge3Bi", "space_group": "P-4m2", "property": "relaxed structure and formation energy", "method": {"name": "r²SCAN", "program": "dft", "known_error": "On alloys and other crystals with few anions or none in our tests, it missed measured formation enthalpies by 0.05 eV per atom and volumes by 1.5% on average. Its competing phases and elements may have used any of our builds. Put on one zero, their energies agreed within 0.13 meV per atom in nine of ten, but about one magnetic run in fifty ended in another state."}, "notes": ["A learned potential took the relaxation's first steps, and DFT finished it. No distortion of lower symmetry was looked for, except any that an order of spins or orbitals brings, so the crystal may be unstable against one.", "The values with spin–orbit coupling rest on a further run, with no atom moved. All the others leave it out. In our tests on four compounds of Pb, formation energies lay 0.12 eV per atom below measured enthalpies on average without the coupling, and 0.03 below with it.", "The hull is built from a list of measured and predicted phases of these elements, in the same method. Most of those were relaxed by a learned potential and then loosely by DFT, which in a few left the potential's cell as it was.", "In our tests the cohesive energies of 22 transition metals missed by 0.4 eV per atom on average, and a compound carries its elements' errors in proportion.", "Without spin–orbit coupling, which lowers free atoms of Tl, Pb, Bi and Po, the cohesive energy is too high.", "The states at the Fermi level are averaged over about 0.1 eV.", "A label such as Pt1 counts that element's sites, in the structure's order.", "Our list of phases has no other structure of this formula, so none was compared."], "structure": {"cell": {"a": 4.682, "c": 10.13}, "sites": [["Ba", "2g", 0, 0.5, 0.244], ["Pt", "1a", 0, 0, 0], ["Pt", "1b", 0.5, 0.5, 0], ["Pt", "2g", 0, 0.5, 0.642], ["Ge", "1c", 0.5, 0.5, 0.5], ["Ge", "2g", 0, 0.5, 0.891], ["Bi", "1d", 0, 0, 0.5]], "relaxed_in": "r²SCAN", "before_relaxation": {"source": "a calculated one from the Alexandria database", "space_group": "P-4m2", "cell": {"a": 4.685, "c": 10.388}, "sites": [["Ba", "2g", 0, 0.5, 0.2425], ["Pt", "1a", 0, 0, 0], ["Pt", "1b", 0.5, 0.5, 0], ["Pt", "2g", 0, 0.5, 0.6438], ["Ge", "1c", 0.5, 0.5, 0.5], ["Ge", "2g", 0, 0.5, 0.8897], ["Bi", "1d", 0, 0, 0.5]]}}, "values": {"formation_energy_eV_per_atom": -0.741, "energy_above_hull_meV_per_atom": 70, "cohesive_energy_eV_per_atom": 4.81, "band_gap_eV": 0.0, "states_at_fermi_level_per_eV_per_atom": 0.47, "unenhanced_sommerfeld_coefficient_mJ_per_K2_per_mol_of_atoms": 1.12, "density_g_per_cm3": 11.08, "volume_Å3_per_atom": 22.21, "magnetic_order": "none", "formation_energy_with_spin_orbit_eV_per_atom": -0.702, "band_gap_with_spin_orbit_eV": 0.0, "states_at_fermi_level_with_spin_orbit_per_eV_per_atom": 0.47, "dimensions_of_bonding": 3, "is_polar": false, "nearest_neighbours_Å": {"Pt–Ge": 2.52, "Pt–Bi": 2.75, "Ba–Pt": 3.4}, "neighbours": {"Ba": "8 Pt (4 at 3.40 and 4 at 3.51 Å), 7 Ge (2 at 3.49 and 5 at 3.58 Å) and 2 Bi at 3.49 Å", "Pt1 and Pt2": "4 Ge at 2.59 Å, 4 Pt at 3.31 Å and 4 Ba at 3.40 Å", "Pt3": "3 Ge (1 at 2.52 and 2 at 2.75 Å), 2 Bi at 2.75 Å and 4 Ba at 3.51 Å", "Ge1": "4 Pt at 2.75 Å, 4 Bi at 3.31 Å and 4 Ba at 3.49 Å [distorted cuboctahedron]", "Ge2": "5 Pt (1 at 2.52 and 4 at 2.59 Å) and 5 Ba at 3.58 Å", "Bi": "4 Pt at 2.75 Å, 4 Ge at 3.31 Å and 4 Ba at 3.49 Å"}, "shortest_distances_of_other_pairs_Å": {"Ge–Ge": 3.98}, "lowest_mixture_of_other_formulas": [{"formula": "BaPt2Ge2", "space_group": "C2/c", "share_of_atoms": 0.75, "formation_energy_eV_per_atom": -0.85, "structure_is_from": "OQMD"}, {"formula": "BaPt2Bi2", "space_group": "P2_1/m", "share_of_atoms": 0.25, "formation_energy_eV_per_atom": -0.694, "structure_is_by_analogy": true}], "energy_above_that_mixture_meV_per_atom": 70}, "notes_on_the_results": {"notes": ["The formation energy is relative to bcc Ba, fcc Pt, diamond Ge and rhombohedral Bi.", "No lower state came from starting with parallel spins."]}, "run_times": {"relaxation_and_ground_state": ["The learned potential PET-MAD, first guess at the structure, which DFT may not use (10 atoms): 12 s on 4 vCPUs (AMD EPYC).", "r²SCAN single point, 5 runs (10 atoms): from 17 s (144 k-points, light settings) to 39 s (384 k-points) on 4 vCPUs (AMD EPYC), summing to 2.2 min.", "r²SCAN relaxation (10 atoms, 192 k-points, 6 steps): 17 s on 16 vCPUs (AMD EPYC).", "r²SCAN single point with band energies (10 atoms, 196 k-points, bands at 121 k-points): 20 s on 16 vCPUs (AMD EPYC).", "r²SCAN single point with density of states (10 atoms, 72 k-points, 576-point k-mesh for the density of states): 31 s on 4 vCPUs (AMD EPYC).", "r²SCAN+SOC single point with density of states (10 atoms, 72 k-points, 576-point k-mesh for the density of states): 26 s on 16 vCPUs (AMD EPYC).", "Together these used 28 vCPU-minutes."]}}